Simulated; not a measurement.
{"formula": "CaAlSiO4(OH)", "space_group": "P2_12_12_1", "property": "infrared spectrum", "method": {"name": "r²SCAN, from the harmonic vibrations at Γ and the Born charges", "program": "dft", "known_error": "In our tests of r²SCAN on 200 measured infrared and Raman lines of 41 crystals, half of the frequencies were within 1.6% and nine in ten within 7%, soft ones worst, but no intensity was compared with a measurement."}, "notes": ["By symmetry, the optical modes are 27A, seen in Raman spectra alone; and 26B1 + 26B2 + 26B3, seen in both Raman and infrared spectra.", "Only a few kinds of bond are examined in naming a mode's motion, so it may also stretch others.", "The lines are at their harmonic, transverse frequencies. Stability away from Γ wasn't calculated. Intensities are areas, averaged over directions and for a mole of the formula as it's written. A relative one has the largest as 100, and is null where symmetry forbids the line. Brackets give the direction of the field that is absorbed. Only the main shares of the kinetic energy are given.", "The remaining notes are on the crystal's structure and ground state.", "The gap in r²SCAN is typically 20 to 30% too narrow, by our tests."], "caution": "Some of these results are doubtful; see the notes after them.", "values": {"infrared_active_lines": 78, "strongest_line_cm-1": 2696, "its_intensity_km_per_mol": 2640, "total_intensity_km_per_mol": 9420, "highest_polar_longitudinal_frequency_cm-1": 2795, "lines": [{"frequency_cm-1": 142, "symmetry": "A", "relative_intensity": null, "raman_active": true, "kinetic_energy": "O 39%, Ca 38%, Si 20%"}, {"frequency_cm-1": 153, "symmetry": "B1 (∥ c)", "relative_intensity": 0, "raman_active": true, "kinetic_energy": "Ca 51%, O 31%"}, {"frequency_cm-1": 171, "symmetry": "B1 (∥ c)", "relative_intensity": 0, "raman_active": true, "kinetic_energy": "Ca 56%, O 24%"}, {"frequency_cm-1": 173, "symmetry": "B2 (∥ b)", "relative_intensity": 0, "raman_active": true, "kinetic_energy": "Ca 51%, O 30%"}, {"frequency_cm-1": 173, "symmetry": "A", "relative_intensity": null, "raman_active": true, "kinetic_energy": "Ca 67%, Al 21%"}, {"frequency_cm-1": 176, "symmetry": "A", "relative_intensity": null, "raman_active": true, "kinetic_energy": "O 69%, Ca 15%"}, {"frequency_cm-1": 187, "symmetry": "B3 (∥ a)", "relative_intensity": 0, "raman_active": true, "kinetic_energy": "O 38%, Al 29%, Ca 25%"}, {"frequency_cm-1": 194, "symmetry": "A", "relative_intensity": null, "raman_active": true, "kinetic_energy": "O 48%, Al 37%"}, {"frequency_cm-1": 196, "symmetry": "B3 (∥ a)", "relative_intensity": 1, "raman_active": true, "kinetic_energy": "O 48%, Ca 33%"}, {"frequency_cm-1": 198, "symmetry": "B2 (∥ b)", "relative_intensity": 0, "raman_active": true, "kinetic_energy": "Ca 91%"}, {"frequency_cm-1": 213, "symmetry": "A", "relative_intensity": null, "raman_active": true, "kinetic_energy": "Ca 59%, O 26%"}, {"frequency_cm-1": 219, "symmetry": "A", "relative_intensity": null, "raman_active": true, "kinetic_energy": "O 38%, Ca 27%, Al 22%"}, {"frequency_cm-1": 219, "symmetry": "B3 (∥ a)", "relative_intensity": 0, "raman_active": true, "kinetic_energy": "O 60%, Ca 19%"}, {"frequency_cm-1": 223, "symmetry": "B2 (∥ b)", "relative_intensity": 4, "raman_active": true, "kinetic_energy": "Ca 69%, O 17%"}, {"frequency_cm-1": 234, "symmetry": "B3 (∥ a)", "relative_intensity": 9, "raman_active": true, "kinetic_energy": "Al 54%, O 28%"}, {"frequency_cm-1": 245, "symmetry": "B3 (∥ a)", "relative_intensity": 0, "raman_active": true, "kinetic_energy": "Ca 93%"}, {"frequency_cm-1": 248, "symmetry": "B1 (∥ c)", "relative_intensity": 0, "raman_active": true, "kinetic_energy": "Ca 42%, O 33%"}, {"frequency_cm-1": 251, "symmetry": "B2 (∥ b)", "relative_intensity": 0, "raman_active": true, "kinetic_energy": "O 68%, Si 25%", "motion": "shifts SiO₄ groups"}, {"frequency_cm-1": 270, "symmetry": "A", "relative_intensity": null, "raman_active": true, "kinetic_energy": "O 36%, Ca 27%, Al 21%"}, {"frequency_cm-1": 275, "symmetry": "B1 (∥ c)", "relative_intensity": 0, "raman_active": true, "kinetic_energy": "O 49%, Ca 33%, Si 15%"}, {"frequency_cm-1": 282, "symmetry": "B1 (∥ c)", "relative_intensity": 0, "raman_active": true, "kinetic_energy": "O 42%, Ca 29%"}, {"frequency_cm-1": 283, "symmetry": "B2 (∥ b)", "relative_intensity": 2, "raman_active": true, "kinetic_energy": "O 91%", "motion": "turns SiO₄ groups"}, {"frequency_cm-1": 284, "symmetry": "B3 (∥ a)", "relative_intensity": 0, "raman_active": true, "kinetic_energy": "O 38%, Ca 36%"}, {"frequency_cm-1": 287, "symmetry": "A", "relative_intensity": null, "raman_active": true, "kinetic_energy": "O 46%, Al 28%"}, {"frequency_cm-1": 288, "symmetry": "B1 (∥ c)", "relative_intensity": 0, "raman_active": true, "kinetic_energy": "O 69%"}, {"frequency_cm-1": 301, "symmetry": "B3 (∥ a)", "relative_intensity": 0, "raman_active": true, "kinetic_energy": "O 66%, Ca 22%", "motion": "turns SiO₄ groups"}, {"frequency_cm-1": 305, "symmetry": "B1 (∥ c)", "relative_intensity": 4, "raman_active": true, "kinetic_energy": "O 68%, Ca 22%"}, {"frequency_cm-1": 312, "symmetry": "B2 (∥ b)", "relative_intensity": 4, "raman_active": true, "kinetic_energy": "O 37%, Ca 27%, Si 20%"}, {"frequency_cm-1": 325, "symmetry": "B3 (∥ a)", "relative_intensity": 5, "raman_active": true, "kinetic_energy": "Al 50%, O 36%"}, {"frequency_cm-1": 327, "symmetry": "B2 (∥ b)", "relative_intensity": 4, "raman_active": true, "kinetic_energy": "O 68%, Al 17%"}, {"frequency_cm-1": 329, "symmetry": "A", "relative_intensity": null, "raman_active": true, "kinetic_energy": "O 51%, Ca 19%, Si 17%"}, {"frequency_cm-1": 330, "symmetry": "A", "relative_intensity": null, "raman_active": true, "kinetic_energy": "O 50%, Al 45%"}, {"frequency_cm-1": 340, "symmetry": "B3 (∥ a)", "relative_intensity": 3, "raman_active": true, "kinetic_energy": "O 61%, Ca 16%", "motion": "shifts SiO₄ groups"}, {"frequency_cm-1": 343, "symmetry": "B2 (∥ b)", "relative_intensity": 1, "raman_active": true, "kinetic_energy": "O 77%, Al 16%"}, {"frequency_cm-1": 345, "symmetry": "B1 (∥ c)", "relative_intensity": 2, "raman_active": true, "kinetic_energy": "O 68%, Ca 16%"}, {"frequency_cm-1": 350, "symmetry": "B2 (∥ b)", "relative_intensity": 1, "raman_active": true, "kinetic_energy": "O 84%", "motion": "turns SiO₄ groups"}, {"frequency_cm-1": 356, "symmetry": "B3 (∥ a)", "relative_intensity": 3, "raman_active": true, "kinetic_energy": "O 69%, Al 19%"}, {"frequency_cm-1": 359, "symmetry": "A", "relative_intensity": null, "raman_active": true, "kinetic_energy": "O 81%", "motion": "turns SiO₄ groups"}, {"frequency_cm-1": 377, "symmetry": "B1 (∥ c)", "relative_intensity": 4, "raman_active": true, "kinetic_energy": "O 83%", "motion": "bends SiO₄ groups"}, {"frequency_cm-1": 386, "symmetry": "B3 (∥ a)", "relative_intensity": 0, "raman_active": true, "kinetic_energy": "O 83%", "motion": "bends SiO₄ groups"}, {"frequency_cm-1": 387, "symmetry": "A", "relative_intensity": null, "raman_active": true, "kinetic_energy": "O 81%"}, {"frequency_cm-1": 399, "symmetry": "B1 (∥ c)", "relative_intensity": 0, "raman_active": true, "kinetic_energy": "O 94%"}, {"frequency_cm-1": 407, "symmetry": "A", "relative_intensity": null, "raman_active": true, "kinetic_energy": "O 80%"}, {"frequency_cm-1": 412, "symmetry": "B2 (∥ b)", "relative_intensity": 0, "raman_active": true, "kinetic_energy": "O 67%"}, {"frequency_cm-1": 424, "symmetry": "B1 (∥ c)", "relative_intensity": 19, "raman_active": true, "kinetic_energy": "O 64%, Al 27%"}, {"frequency_cm-1": 428, "symmetry": "B2 (∥ b)", "relative_intensity": 0, "raman_active": true, "kinetic_energy": "O 86%", "motion": "bends SiO₄ groups"}, {"frequency_cm-1": 434, "symmetry": "A", "relative_intensity": null, "raman_active": true, "kinetic_energy": "O 88%", "motion": "bends SiO₄ groups"}, {"frequency_cm-1": 440, "symmetry": "B3 (∥ a)", "relative_intensity": 0, "raman_active": true, "kinetic_energy": "O 90%"}, {"frequency_cm-1": 441, "symmetry": "B1 (∥ c)", "relative_intensity": 4, "raman_active": true, "kinetic_energy": "O 80%, Al 15%"}, {"frequency_cm-1": 444, "symmetry": "B2 (∥ b)", "relative_intensity": 4, "raman_active": true, "kinetic_energy": "O 78%, Si 16%", "motion": "bends SiO₄ groups"}, {"frequency_cm-1": 454, "symmetry": "B3 (∥ a)", "relative_intensity": 2, "raman_active": true, "kinetic_energy": "O 82%, Al 17%", "motion": "turns SiO₄ groups"}, {"frequency_cm-1": 466, "symmetry": "A", "relative_intensity": null, "raman_active": true, "kinetic_energy": "O 80%"}, {"frequency_cm-1": 468, "symmetry": "B2 (∥ b)", "relative_intensity": 11, "raman_active": true, "kinetic_energy": "O 61%, Al 20%"}, {"frequency_cm-1": 483, "symmetry": "B2 (∥ b)", "relative_intensity": 2, "raman_active": true, "kinetic_energy": "Al 48%, O 45%", "motion": "stretches Al–O"}, {"frequency_cm-1": 494, "symmetry": "B3 (∥ a)", "relative_intensity": 0, "raman_active": true, "kinetic_energy": "O 76%, Si 22%", "motion": "bends SiO₄ groups"}, {"frequency_cm-1": 496, "symmetry": "B1 (∥ c)", "relative_intensity": 5, "raman_active": true, "kinetic_energy": "Al 46%, O 40%", "motion": "stretches Al–O"}, {"frequency_cm-1": 503, "symmetry": "A", "relative_intensity": null, "raman_active": true, "kinetic_energy": "O 88%", "motion": "bends SiO₄ groups"}, {"frequency_cm-1": 514, "symmetry": "B2 (∥ b)", "relative_intensity": 0, "raman_active": true, "kinetic_energy": "O 73%, Al 16%"}, {"frequency_cm-1": 523, "symmetry": "B3 (∥ a)", "relative_intensity": 0, "raman_active": true, "kinetic_energy": "O 94%"}, {"frequency_cm-1": 525, "symmetry": "B1 (∥ c)", "relative_intensity": 0, "raman_active": true, "kinetic_energy": "O 82%", "motion": "bends SiO₄ groups"}, {"frequency_cm-1": 529, "symmetry": "B2 (∥ b)", "relative_intensity": 5, "raman_active": true, "kinetic_energy": "O 78%, Al 19%", "motion": "bends SiO₄ groups"}, {"frequency_cm-1": 546, "symmetry": "B1 (∥ c)", "relative_intensity": 3, "raman_active": true, "kinetic_energy": "O 74%"}, {"frequency_cm-1": 556, "symmetry": "B3 (∥ a)", "relative_intensity": 0, "raman_active": true, "kinetic_energy": "O 89%", "motion": "bends SiO₄ groups"}, {"frequency_cm-1": 556, "symmetry": "A", "relative_intensity": null, "raman_active": true, "kinetic_energy": "O 83%", "motion": "shifts OH groups"}, {"frequency_cm-1": 560, "symmetry": "B1 (∥ c)", "relative_intensity": 0, "raman_active": true, "kinetic_energy": "O 72%, Si 15%"}, {"frequency_cm-1": 569, "symmetry": "B1 (∥ c)", "relative_intensity": 0, "raman_active": true, "kinetic_energy": "O 90%", "motion": "stretches Al–O"}, {"frequency_cm-1": 579, "symmetry": "A", "relative_intensity": null, "raman_active": true, "kinetic_energy": "O 71%, Si 21%", "motion": "bends SiO₄ groups"}, {"frequency_cm-1": 583, "symmetry": "A", "relative_intensity": null, "raman_active": true, "kinetic_energy": "O 76%, Si 16%", "motion": "bends SiO₄ groups"}, {"frequency_cm-1": 586, "symmetry": "B3 (∥ a)", "relative_intensity": 5, "raman_active": true, "kinetic_energy": "O 68%, Al 17%", "motion": "bends SiO₄ groups"}, {"frequency_cm-1": 599, "symmetry": "B2 (∥ b)", "relative_intensity": 0, "raman_active": true, "kinetic_energy": "O 71%", "motion": "bends SiO₄ groups"}, {"frequency_cm-1": 601, "symmetry": "B3 (∥ a)", "relative_intensity": 4, "raman_active": true, "kinetic_energy": "O 77%", "motion": "bends SiO₄ groups"}, {"frequency_cm-1": 611, "symmetry": "B2 (∥ b)", "relative_intensity": 0, "raman_active": true, "kinetic_energy": "O 83%", "motion": "bends SiO₄ groups"}, {"frequency_cm-1": 613, "symmetry": "B1 (∥ c)", "relative_intensity": 0, "raman_active": true, "kinetic_energy": "O 74%, Al 19%", "motion": "bends SiO₄ groups"}, {"frequency_cm-1": 648, "symmetry": "A", "relative_intensity": null, "raman_active": true, "kinetic_energy": "O 61%, Al 36%", "motion": "shifts OH groups"}, {"frequency_cm-1": 650, "symmetry": "B3 (∥ a)", "relative_intensity": 5, "raman_active": true, "kinetic_energy": "O 64%, Al 33%", "motion": "shifts OH groups"}, {"frequency_cm-1": 725, "symmetry": "B1 (∥ c)", "relative_intensity": 0, "raman_active": true, "kinetic_energy": "Al 54%, O 41%", "motion": "stretches Al–O"}, {"frequency_cm-1": 731, "symmetry": "B2 (∥ b)", "relative_intensity": 10, "raman_active": true, "kinetic_energy": "Al 55%, O 40%", "motion": "stretches Al–O"}, {"frequency_cm-1": 782, "symmetry": "B2 (∥ b)", "relative_intensity": 16, "raman_active": true, "kinetic_energy": "O 80%, Si 18%", "motion": "stretches Si–O"}, {"frequency_cm-1": 790, "symmetry": "A", "relative_intensity": null, "raman_active": true, "kinetic_energy": "O 72%, Si 28%", "motion": "stretches Si–O antisymmetrically"}, {"frequency_cm-1": 807, "symmetry": "B3 (∥ a)", "relative_intensity": 0, "raman_active": true, "kinetic_energy": "O 84%", "motion": "stretches Si–O"}, {"frequency_cm-1": 812, "symmetry": "B1 (∥ c)", "relative_intensity": 1, "raman_active": true, "kinetic_energy": "O 69%, Si 28%", "motion": "stretches Si–O"}, {"frequency_cm-1": 858, "symmetry": "A", "relative_intensity": null, "raman_active": true, "kinetic_energy": "O 91%", "motion": "stretches Si–O"}, {"frequency_cm-1": 862, "symmetry": "B1 (∥ c)", "relative_intensity": 15, "raman_active": true, "kinetic_energy": "O 75%, Si 24%", "motion": "stretches Si–O"}, {"frequency_cm-1": 873, "symmetry": "B3 (∥ a)", "relative_intensity": 13, "raman_active": true, "kinetic_energy": "O 62%, Si 37%", "motion": "stretches Si–O antisymmetrically"}, {"frequency_cm-1": 875, "symmetry": "A", "relative_intensity": null, "raman_active": true, "kinetic_energy": "O 59%, Si 40%", "motion": "stretches Si–O antisymmetrically"}, {"frequency_cm-1": 879, "symmetry": "B2 (∥ b)", "relative_intensity": 2, "raman_active": true, "kinetic_energy": "O 66%, Si 33%", "motion": "stretches Si–O antisymmetrically"}, {"frequency_cm-1": 890, "symmetry": "B1 (∥ c)", "relative_intensity": 1, "raman_active": true, "kinetic_energy": "O 58%, Si 41%", "motion": "stretches Si–O antisymmetrically"}, {"frequency_cm-1": 899, "symmetry": "B2 (∥ b)", "relative_intensity": 1, "raman_active": true, "kinetic_energy": "O 71%, Si 27%", "motion": "stretches Si–O antisymmetrically"}, {"frequency_cm-1": 902, "symmetry": "B3 (∥ a)", "relative_intensity": 12, "raman_active": true, "kinetic_energy": "O 66%, Si 33%", "motion": "stretches Si–O antisymmetrically"}, {"frequency_cm-1": 928, "symmetry": "A", "relative_intensity": null, "raman_active": true, "kinetic_energy": "O 60%, Si 39%", "motion": "stretches Si–O antisymmetrically"}, {"frequency_cm-1": 953, "symmetry": "B2 (∥ b)", "relative_intensity": 7, "raman_active": true, "kinetic_energy": "O 62%, Si 32%", "motion": "stretches Si–O antisymmetrically"}, {"frequency_cm-1": 963, "symmetry": "B1 (∥ c)", "relative_intensity": 14, "raman_active": true, "kinetic_energy": "O 61%, Si 34%", "motion": "stretches Si–O antisymmetrically"}, {"frequency_cm-1": 999, "symmetry": "B3 (∥ a)", "relative_intensity": 0, "raman_active": true, "kinetic_energy": "O 55%, Si 43%", "motion": "stretches Si–O antisymmetrically"}, {"frequency_cm-1": 1162, "symmetry": "A", "relative_intensity": null, "raman_active": true, "kinetic_energy": "H 95%", "motion": "turns OH groups"}, {"frequency_cm-1": 1166, "symmetry": "B1 (∥ c)", "relative_intensity": 4, "raman_active": true, "kinetic_energy": "H 94%", "motion": "turns OH groups"}, {"frequency_cm-1": 1176, "symmetry": "B3 (∥ a)", "relative_intensity": 0, "raman_active": true, "kinetic_energy": "H 95%", "motion": "turns OH groups"}, {"frequency_cm-1": 1183, "symmetry": "B2 (∥ b)", "relative_intensity": 1, "raman_active": true, "kinetic_energy": "H 91%", "motion": "turns OH groups"}, {"frequency_cm-1": 1248, "symmetry": "B2 (∥ b)", "relative_intensity": 0, "raman_active": true, "kinetic_energy": "H 96%", "motion": "turns OH groups"}, {"frequency_cm-1": 1249, "symmetry": "B1 (∥ c)", "relative_intensity": 0, "raman_active": true, "kinetic_energy": "H 95%", "motion": "turns OH groups"}, {"frequency_cm-1": 1250, "symmetry": "B3 (∥ a)", "relative_intensity": 6, "raman_active": true, "kinetic_energy": "H 95%", "motion": "turns OH groups"}, {"frequency_cm-1": 1256, "symmetry": "A", "relative_intensity": null, "raman_active": true, "kinetic_energy": "H 95%", "motion": "turns OH groups"}, {"frequency_cm-1": 2686, "symmetry": "B1 (∥ c)", "relative_intensity": 24, "raman_active": true, "kinetic_energy": "H 93%", "motion": "stretches O–H"}, {"frequency_cm-1": 2694, "symmetry": "A", "relative_intensity": null, "raman_active": true, "kinetic_energy": "H 93%", "motion": "stretches O–H"}, {"frequency_cm-1": 2696, "symmetry": "B2 (∥ b)", "relative_intensity": 100, "raman_active": true, "kinetic_energy": "H 93%", "motion": "stretches O–H"}, {"frequency_cm-1": 2720, "symmetry": "B3 (∥ a)", "relative_intensity": 2, "raman_active": true, "kinetic_energy": "H 93%", "motion": "stretches O–H"}]}, "structure": {"cell": {"a": 5.68, "b": 7.048, "c": 8.529}, "sites": [["Ca", "4a", 0.0297, 0.1376, 0.3361], ["Al", "4a", 0.243, 0.2612, 0.9951], ["H", "4a", 0.0189, 0.9777, 0.0081], ["Si", "4a", 0.0124, 0.6192, 0.8099], ["O", "4a", 0.0046, 0.1039, 0.0652], ["O", "4a", 0.0101, 0.9286, 0.5715], ["O", "4a", 0.0726, 0.7878, 0.9316], ["O", "4a", 0.2322, 0.1475, 0.79], ["O", "4a", 0.2417, 0.6122, 0.6924]], "relaxed_in": "r²SCAN", "starting_structure": "a measured one from the Crystallography Open Database"}, "ground_state": {"method": "r²SCAN", "program": "dft", "energy_above_hull_meV_per_atom": 0, "magnetic_order": "none"}, "notes_on_the_results": {"notes": ["The Born charges, as means over directions and each element's atoms, are 2.40 for Ca, 3.02 for Al, 0.85 for H, 3.17 for Si and −1.89 for O. A line's dipole needn't follow from the mean Born charges, since their principal values run from 0.33 to 1.84 for H and from −2.63 to −1.45 for O.", "A proton lies in a short hydrogen bond, which harmonic vibrations describe poorly."]}, "run_times": {"this_property": ["r²SCAN DFPT Γ-point phonons, permittivity and Born charges with their ground state (36 atoms, 24 k-points, further k-points of its own for the field's response): 73 s on 16 vCPUs (AMD EPYC)."]}}